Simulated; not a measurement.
{"film": "amorphous In–Ga–Zn oxide (In:Ga:Zn = 5:1:3)", "defect": "one added H", "method": "Plane-wave PAW DFT in VASP 6.6.1, with the potentials In_d, Ga_d_GW, Zn, O and H, at 450 eV, in a periodic amorphous cell of about 72 metal atoms, made self-consistent at the one k-point (¼, ¼, ¼). Each run begins with a rough one in PBEsol, which in a charged cell gives a BRMIX warning, as it starts from neutral atoms. Every run is a single point at a structure that r²SCAN relaxed in our DFT code, in a cell that a learned potential had quenched. A defect's structure is a minimum from a search about one site. It needn't be the lowest there, nor its charge the stable one. The cell has one defect for about 100 O, and a uniform background cancels any charge. Its O are matched to the perfect film's by the least movement, which also names any vacant site, and a distance from the defect is from the nearest of that site and its H. r²SCAN and LAK are meta-GGAs, and HSE06 is a screened hybrid. A shift is a core electron's binding energy, as XPS sees it, less its element's mean in the perfect cell. An initial-state shift has no hole, and is that of the depth of r²SCAN's 1s level, for the metals too. A shift with the hole comes from the cost in total energy of taking an electron from one atom's O 1s, In 3d, Ga 2p or Zn 2p shell and out of the cell, while the valence electrons relax, without spin, and the atoms and the other core electrons are held. That cost less the 1s level's depth is set against its mean over eight O, or two atoms of that metal, drawn at random from the perfect cell, and the difference is added to the initial-state shift. A defect's cell is aligned with the perfect one on the levels of the half of the atoms that lie furthest from the defect. The atoms described are any hydroxyl's O, the nearest metal to any H on metal and, where electrons are trapped, the nearby metal or pair of metals whose spheres gain most s electrons in r²SCAN. Beside an H, those must also match the metals that hold the electrons in our DFT code. If that leaves no O or no metal, the most changed one is added, which is that within 4 Å whose 1s level the defect moves most, up or down. In, Ga and Zn count as bonded to O within 2.65, 2.35 and 2.5 Å, and to H within 2.45, 2.2 and 2.25, and H to O within 1.3.", "film's_making": "The film is modelled by 6 cubic, periodic and stoichiometric cells of 168 atoms, with no surface and no hydrogen of their own. A learned potential cooled each from a melt, at 10 K/ps from 1,900 to 700 K, at no pressure. 2 more of this film's cells were dropped for beginning to crystallise. r²SCAN relaxed the cells to zero pressure, though a cube keeps a shear stress of about 1 GPa, and aged them: it put a vacancy (neutral, and +2) or a proton at each O, or a hydride beside each metal atom, relaxed, undid that and relaxed again, and kept any form that was over 0.04 eV lower with no O–O or metal–metal bond. A wider search can still find lower ones. A sputtered or ALD film isn't made so, and its structure may differ.", "known_errors": "An initial-state shift can have the wrong sign beside a defect: in our first 450 or so defects, r²SCAN's hole added 0.4 to 1.0 eV at a hydroxyl, and took 0.3 to 1.0 eV from a metal with trapped electrons, 0.2 ± 0.1 from a hydride's metal and 0.1 ± 0.2 from an O beside a vacancy. Beside a charged defect that was alone, with no free carriers, the shifts would be roughly 0.2 eV higher for each positive charge and lower for each negative one, which can be 100% of them, and that isn't added. The few drawn atoms leave the zero of the shifts with a hole unsure by about 0.04 eV, or 8% of a shift of 0.5 eV. In five defects' cells, a cutoff of 600 eV or four k-points moved r²SCAN's shifts by at most 0.01 eV, or 2% of their mean size. Between gases, such shifts were within about 5% of those of PySCF with all electrons, though each metal had only two or three gases. No larger cell was tried, and no second code has repeated a film.", "lab_check": "Against hydroxyls' measured O 1s shifts in eight crystalline hydroxides and oxyhydroxides, r²SCAN's were 14% (0.16 eV) off on average, mostly too small, which passes our bar of 25%. LAK's and HSE06's were 12% off. In amorphous InGaZnO₄, ZnGa₂O₄ and ZnAl₂O₄, seven separations of O 1s from a metal's line, less the same in that metal's own oxide, were 92% (0.23 eV) off in r²SCAN, which misses that bar, though the sources themselves scatter by 0.1 to 0.3 eV. The shifts of metal–metal bonds in GaSe and InSe had the right sign and were 33% too small, but are too few for a test. No shift at a vacancy or a hydride was checked.", "series": "XPS shifts: added H atoms in amorphous In–Ga–Zn oxide (In:Ga:Zn = 5:1:3)", "cell": {"name": "cell 6, site 78", "atoms_with_no_defect": "In40 Ga8 Zn24 O96", "side_Å": 12.89, "film's_density_g/cm³": 6.31}, "charge": "−1", "hydrogen_is": "H on metal", "atoms_within_4_Å_of_the_defect_or_described_below,_by_their_numbers_in_this_cell,_xyz_in_Å": "H 168: 0.00 0.00 0.00; Zn 71: -0.46 -1.16 1.20; Zn 70: -1.17 -0.31 -1.51; In 20: 2.24 -0.18 0.36; Ga 47: -0.01 2.29 -0.63; O 90: -0.08 1.26 -2.21; O 128: 1.79 1.76 -0.45; O 108: -1.55 -2.10 -0.04; O 167: -0.64 0.62 2.49; O 131: 1.38 -2.02 1.03; O 84: -1.77 2.32 -0.10; Zn 67: -2.29 1.33 1.52; O 75: -0.22 -1.63 -2.61; Ga 43: 0.85 1.72 2.52; O 94: 2.76 -0.72 -1.61; O 138: 2.11 0.26 2.54; O 115: 0.34 3.02 1.37; O 166: -3.10 0.09 -1.29; In 19: 2.20 1.34 -2.52; O 78: -3.25 -0.30 1.65; O 147: -0.52 -2.04 3.06; In 28: -0.82 -3.43 -1.51; Zn 61: -3.04 1.97 -1.61", "about_this_form": ["This form came from a search for H on metal, which usually isn't the lowest at this charge: in r²SCAN a hydroxyl beside a metal–metal bond is often lower."], "atoms": [{"line": "O 1s of atom 90", "is": "the most changed O within 4 Å", "neighbours_(and_how_many_O_each_metal_has)": "Ga at 1.88 Å (5 O), Zn at 1.94 Å (5 O), Zn at 2.03 Å (4 O), In at 2.31 Å (6 O)", "from_the_defect_Å": 2.54, "in_the_perfect_film": "Ga at 1.90 Å (5 O), Zn at 1.99 Å (5 O), Zn at 2.02 Å (4 O), In at 2.17 Å (5 O)", "moved_from_there_Å": 0.19, "initial-state_shift_in_r²SCAN_eV": -0.37, "of_which_the_change_from_the_perfect_film_eV": -0.56, "shift_with_the_hole_eV": {"r²SCAN": -0.28, "LAK": -0.32, "HSE06": -0.32}}, {"line": "Zn 2p of atom 71", "is": "the nearest metal to an H on metal", "neighbours": "O at 1.90, 2.03, 2.06 and 2.20 Å; H at 1.73 Å; nearest metal Zn at 2.93 Å", "from_the_defect_Å": 1.73, "in_the_perfect_film": "O at 1.84, 2.00, 2.04 and 2.05 Å; nearest metal Ga at 2.84 Å", "moved_from_there_Å": 0.12, "initial-state_shift_in_r²SCAN_eV": 0.24, "of_which_the_change_from_the_perfect_film_eV": 0.04, "shift_with_the_hole_eV": {"r²SCAN": 0.1, "LAK": 0.07, "HSE06": 0.09}}], "other_atoms_within_4_Å": {"columns": "the atom (and its neighbours), its distance from the defect in Å, its initial-state shift in r²SCAN, and the change in that from the perfect film, in eV", "rows": ["Zn 70 (4 O and 1 H, was 4 O) 1.94 0.12 -0.09", "In 20 (5 O and 1 H, was 5 O) 2.27 0.03 0.20", "Ga 47 (5 O) 2.37 -0.27 0.00", "O 128 (In3Ga, was InGa2) 2.55 -0.34 -0.07", "O 108 (In2Zn2, was In2Zn) 2.61 -0.23 0.06", "O 167 (Ga2Zn2) 2.64 0.36 -0.04", "O 131 (In2Zn2) 2.66 0.10 -0.19", "O 84 (GaZn3) 2.92 -0.01 -0.02", "Zn 67 (4 O) 3.05 -0.09 0.04", "O 75 (In3Zn) 3.09 -0.24 -0.24", "Ga 43 (4 O, was 6 O) 3.17 0.31 0.51", "O 94 (In4) 3.27 -0.28 -0.30", "O 138 (In3Ga) 3.31 0.57 0.55", "O 115 (InGa2Zn) 3.33 0.02 0.54", "O 166 (InZn3) 3.36 -0.49 0.07", "In 19 (6 O, was 5 O) 3.60 -0.14 -0.53", "O 78 (In3Zn) 3.65 -0.11 0.00", "O 147 (InGaZn2) 3.71 0.43 0.11", "In 28 (5 O) 3.84 -0.10 0.20", "Zn 61 (4 O) 3.97 -0.41 -0.16"]}, "initial-state_shifts_in_r²SCAN_of_the_cell's_96_O": {"mean_change_from_the_perfect_film_of_the_13_within_4_Å_eV": -0.01, "greatest_eV": {"here": 0.64, "at_the_same_sites_in_the_perfect_film": 0.65}, "number_over_+0.8_eV": {"here": 0, "at_the_same_sites_in_the_perfect_film": 0}}, "rough_addition_to_the_shifts_beside_the_defect_if_it_were_alone,_with_no_background_or_free_carriers,_as_a_point_charge_in_the_film's_calculated_static_permittivity_eV": -0.18, "mean_seconds_for_one_hole_on_16_vCPUs,_with_the_last_two_starting_from_r²SCAN's_orbitals": {"the start in PBEsol": 294, "r²SCAN": 463, "LAK": 612, "HSE06": 3090}, "run_times": ["r²SCAN ground state, with core levels and field gradients, in VASP, 2 runs (168 to 169 atoms): 766 to 851 s each on 16 vCPUs (AMD EPYC, Intel Xeon).", "single points with a core hole in r²SCAN, then LAK, then HSE06, in VASP, 2 runs (169 atoms): 4,401 to 4,524 s each on 16 vCPUs (AMD EPYC).", "LAK ground state, with core levels and field gradients, in VASP (169 atoms): 566 s on 16 vCPUs (AMD EPYC).", "HSE06 ground state, with core levels and field gradients, in VASP (169 atoms): 3,825 s on 16 vCPUs (Intel Xeon)."]}